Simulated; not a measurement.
{"formula": "K6InS4", "space_group": "P6_3mc", "property": "plasma frequency and Fermi velocity", "method": {"name": "r²SCAN+rVV10", "program": "The DFT code and BoltzTraP2 26.3.1", "known_error": "In our tests on 28 metals, its plasma frequencies missed the measured ones by 13% in the median and were mostly too high, most of all in the magnets Fe and FeSn, at 1.7 and 2.6 times the measured."}, "notes": ["BoltzTraP2 interpolated the bands from 1260 irreducible k-points. The sums over the Fermi surface are at 300 K, without spin–orbit coupling. The plasma frequency is Drude's, unscreened. All electrons are taken to have one mean free path λ, which isn't calculated. Correlations that make electrons heavier are left out."], "structure": {"cell": {"a": 10.219, "c": 7.49}, "sites": [["K", "6c", 0.136, 0.864, 0], ["K", "6c", 0.4716, 0.5284, 0.314], ["In", "2b", "1/3", "2/3", 0.7009], ["S", "2b", "1/3", "2/3", 0.0376], ["S", "6c", 0.1987, 0.8013, 0.5972]], "relaxed_in": "r²SCAN+rVV10", "starting_structure": "a calculated one from the Alexandria database"}, "values": {"plasma_frequency_eV": 1.13, "rms_fermi_velocity_1e5_m_per_s": 3.54, "resistivity_times_mean_free_path_1e-16_ohm_m2": 137, "lowest_plasma_frequency_eV": 0.91, "highest_plasma_frequency_eV": 1.47, "resistivity_times_mean_free_path_along_best_axis_1e-16_ohm_m2": 79.2, "resistivity_times_mean_free_path_along_worst_axis_1e-16_ohm_m2": 214}, "ground_state": {"method": "r²SCAN+rVV10", "program": "dft", "energy_above_hull_meV_per_atom": 45, "magnetic_order": "none"}, "notes_on_the_results": {"notes": ["The plasma frequency is 0.91 eV in the ab plane and 1.47 along c, with a root mean square of 1.13. On their own k-mesh, these sums have 0.12 states per eV and atom at the Fermi level.", "The resistivity times λ is 214 × 10⁻¹⁶ Ω m² in the ab plane and 79.2 along c, with a harmonic mean of 137.", "The remaining notes are on the crystal's structure and ground state.", "The ground state's Fermi level lies about 1.1 eV above a gap of about 2.4 eV, with 2 electrons between them for every 22 atoms."]}, "run_times": {"this_property": ["r²SCAN+rVV10 single point with band energies, 11 runs (22 atoms, 96 k-points): from 26 s (bands at 40 k-points) to 5.6 min (bands at 1,260 k-points) on 16 vCPUs (Intel Xeon), summing to 22 min.", "BoltzTraP2, band interpolation and Boltzmann transport, 6 runs (22 atoms, 3 bands): from 2 s (210 irreducible k-points) to 12 s (1,260 irreducible k-points) on 4 vCPUs (AMD EPYC), summing to 28 s.", "Together these used 5.8 vCPU-hours."]}}